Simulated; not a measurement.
{"formula": "CeAgAs2", "space_group": "P4/nmm", "property": "Bader charges", "method": {"name": "r²SCAN, with Bader's analysis of the density", "program": "our DFT code", "known_error": "In our tests on over 100 crystals, our DFT code's and VASP's mean charges of an element differed by 0.01 e in the median, and by about 0.3 e at most, in perchlorates, where our DFT code's match a calculation with all the electrons."}, "notes": ["Sites are numbered by element in the order of the structure's list, and are given only where an element's atoms differ by 0.05 e or more.", "A Bader charge is not an oxidation state: in a salt it's usually smaller, and in an alloy it also counts how the atoms share the space.", "Our own script averages the atoms' charges, and gives any maximum of the density on a bond between two like atoms of a non-metal or metalloid to those atoms.", "Electrons between the atoms, as in an electride, count as an atom's unless the density has a maximum there.", "The remaining notes are on the crystal's structure and ground state.", "A measured crystal that otherwise matches it is reported with a distortion to a lower symmetry, which the calculated one lacks.", "A real form can lie above another if it is made at high pressure or temperature. DFT can also misrank two forms, as r²SCAN puts rutile above anatase, and hcp Co above bcc.", "r²SCAN leaves the 4f electron of trivalent Ce at the Fermi level, which can make an insulator a metal. A partly filled 4f shell has several states in r²SCAN, and a calculation can end in one that is up to 0.1 eV per atom above the lowest.", "r²SCAN can give a metal moments that are too large, or that the real one lacks, and can choose the wrong order."], "caution": "The crystal's structure or ground state is in some doubt; see the notes after the results.", "structure": {"origin_choice": 2, "cell": {"a": 4.055, "c": 10.549}, "sites": [["Ce", "2c", 0.25, 0.25, 0.2748], ["Ag", "2a", 0.75, 0.25, 0], ["As", "2b", 0.75, 0.25, 0.5], ["As", "2c", 0.25, 0.25, 0.8211]], "relaxed_in": "r²SCAN", "starting_structure": "a calculated one from the Materials Project"}, "values": {"mean_charges_e": {"Ce": 1.61, "Ag": 0.02, "As": -0.81}, "charges_of_unlike_sites_e": {"As1": -0.62, "As2": -1.0}, "mean_basin_volumes_Å3": {"Ce": 20.2, "Ag": 18.1, "As": 24.2}}, "ground_state": {"method": "r²SCAN", "program": "our DFT code", "energy_above_hull_meV_per_atom": 6, "magnetic_order": "antiferromagnetic", "kind_of_order_is_decided_in_this_method": false}, "notes_on_the_results": {"notes": ["The remaining notes are on the crystal's structure and ground state.", "The crystal lies 6 meV per atom above another structure of this formula, one from the Materials Project in space group Pmma.", "The magnetic order is undecided, since the states that were compared may fill their orbitals differently."]}, "run_times": {"this_property": ["Our DFT code, r²SCAN single point with Bader charges (16 atoms, 280 k-points, spin-polarised): 3.2 min on 16 vCPUs (AMD EPYC)."]}}